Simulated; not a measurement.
{"formula": "LiSrBO3", "space_group": "P2_1/c", "property": "the gap and the moments in a hybrid functional", "method": {"name": "a hybrid functional, starting from the crystal as relaxed in r²SCAN", "program": "dft", "settings": {"hybrid": "B3LYP"}, "run_in": "B3LYP", "as_run": ["The DFT code calculated the crystal as relaxed in r²SCAN, with no atom moved, in B3LYP, which has 20% exact exchange at every range, with parameters fitted to molecules."], "in_general": "Bands and any moments are made self-consistent in the hybrid from the ground state's magnetic order, with atoms held and without spin–orbit coupling. The less a crystal screens, the more exact exchange it needs. In our tests against 125 nonmagnetic solids' measured gaps, HSE06 was mostly nearer where PBE0 gave under 5 eV, which averaged 0.5 too wide. PBE0 was nearer above. Beyond 6.5 eV both fell short. The DFT code gives the levels and the moments, and our own scripts find the band edges among them."}, "notes": ["The DFT code calculated the crystal as relaxed in r²SCAN, with no atom moved, in B3LYP, which has 20% exact exchange at every range, with parameters fitted to molecules."], "structure": {"cell": {"a": 6.478, "b": 6.699, "c": 7.682, "beta": 122.64}, "sites": [["Li", "4e", 0.0915, 0.0918, 0.1937], ["Sr", "4e", 0.3347, 0.6238, 0.135], ["B", "4e", 0.2359, 0.135, 0.9256], ["O", "4e", 0.0582, 0.1123, 0.7168], ["O", "4e", 0.2574, 0.5098, 0.5621], ["O", "4e", 0.3851, 0.1997, 0.4924]], "relaxed_in": "r²SCAN", "starting_structure": "a measured one from the Crystallography Open Database"}, "values": {"band_gap_by_B3LYP_in_eV": 6.64}, "notes_on_the_results": {"notes": ["Band gap (B3LYP): 6.64 eV, indirect, from the zone-boundary point k = (0.5, 0, 0) to Γ. The least direct gap is 6.90 eV, at a point near k = (0.02, 0, 0.06). r²SCAN's own gap is 5.16 eV, and its least direct gap is 5.41 eV. Here k is in the reciprocal axes of the conventional cell."]}, "run_times": {"this_calculation": ["B3LYP single point with band energies (24 atoms, 3×3×3 k-mesh, bands at 8 k-points): 18 s on 16 vCPUs (AMD EPYC)."]}}